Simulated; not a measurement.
{"formula": "RuSb2", "space_group": "Pnnm", "property": "the elastic constants, and the bulk, shear and Young's moduli, in a hybrid", "method": {"name": "small strains in a hybrid, starting from the crystal as relaxed in PBE0", "program": "dft", "run_in": "PBE0", "as_run": ["The DFT code strained the relaxed crystal in PBE0. Its stresses aren't corrected for its coarse k-mesh, since r²SCAN's gap is so narrow that a strain may close it."], "in_general": "The crystal is strained slightly along each independent direction, in the hybrid that relaxed it and its own magnetic order. Each cell's atoms are relaxed on a coarse k-mesh, and r²SCAN's change of stress on a fine one corrects for that, except in a magnetic or correlated insulator, or where a strain nearly closes r²SCAN's gap. The moduli are Hill's means at 0 K. The DFT code relaxes the crystal and each strained cell's atoms, and gives the stresses. Our own scripts combine them and fit the constants."}, "caution": "Some of these results are doubtful; see the notes after them.", "values": {"bulk_modulus_in_GPa": 137, "shear_modulus_in_GPa": 97, "Young's_modulus_in_GPa": 235}, "structure": {"cell": {"a": 5.94, "b": 6.677, "c": 3.178}, "sites": [["Ru", "2a", 0, 0, 0], ["Sb", "4g", 0.1818, 0.3589, 0]], "relaxed_in": "PBE0", "starting_structure": "a measured one from the Crystallography Open Database"}, "notes_on_the_results": {"notes": ["The DFT code strained the relaxed crystal in PBE0. Its stresses aren't corrected for its coarse k-mesh, since r²SCAN's gap is so narrow that a strain may close it.", "Elastic constants in GPa (atoms relaxed under strains of about 1%, x along a and y in the plane of a and b): C₁₁ = 274, C₁₂ = 95.5, C₁₃ = 81.2, C₂₂ = 317, C₂₃ = 33.8, C₃₃ = 235, C₄₄ = 58.1, C₅₅ = 112, C₆₆ = 132.", "A polycrystal, by Hill's mean: bulk modulus 137 GPa, shear modulus 96.8 GPa, Young's modulus 235 GPa, Poisson's ratio 0.21."]}, "run_times": {"this_calculation": ["PBE0 relaxation in a fixed cell for the elastic constants, 7 runs (6 atoms, 72 k-points): from 31 s (1 step) to 9.5 min (5 steps) on 16 vCPUs, summing to 26 min."]}}